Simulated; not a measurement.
{"formula": "La6Si2Te3Se", "space_group": "C2/m", "property": "Bader charges", "method": {"name": "r²SCAN+rVV10, with Bader's analysis of the density", "program": "our DFT code", "known_error": "In our tests on over 100 crystals, our DFT code's and VASP's mean charges of an element differed by 0.01 e in the median, and by about 0.3 e at most, in perchlorates, where our DFT code's match a calculation with all the electrons."}, "notes": ["A Bader charge is not an oxidation state: in a salt it's usually smaller, and in an alloy it also counts how the atoms share the space.", "Our own script averages the atoms' charges, and gives any maximum of the density on a bond between two like atoms of a non-metal or metalloid to those atoms.", "Electrons between the atoms, as in an electride, count as an atom's unless the density has a maximum there.", "The values leave out spin–orbit coupling."], "values": {"mean_charges_e": {"La": 1.55, "Si": -1.93, "Te": -1.34, "Se": -1.45}, "mean_basin_volumes_Å3": {"La": 24.2, "Si": 37.0, "Te": 42.7, "Se": 34.6}}, "structure": {"cell": {"a": 19.644, "b": 4.446, "c": 9.038, "beta": 104.61}, "sites": [["La", "4i", 0.1645, 0, 0.6025], ["La", "4i", 0.1726, 0, 0.0688], ["La", "4i", 0.4914, 0, 0.2564], ["Si", "4i", 0.3348, 0, 0.1699], ["Te", "2a", 0, 0, 0], ["Te", "4i", 0.3357, 0, 0.666], ["Se", "2c", 0, 0, 0.5]], "relaxed_in": "r²SCAN+rVV10", "starting_structure": "a calculated one from the Alexandria database"}, "ground_state": {"method": "r²SCAN+rVV10", "program": "our DFT code", "energy_above_hull_meV_per_atom": 10, "magnetic_order": "none"}, "run_times": {"this_property": ["Our DFT code, r²SCAN+rVV10 single point with Bader charges (12 atoms, 270 k-points): 31 s on 16 vCPUs (AMD EPYC)."]}}